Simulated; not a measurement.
{"formula": "FeIn2TeO8", "space_group": "Cmmm", "property": "altermagnetism and spin splitting", "method": {"name": "r²SCAN+U (U = 2.5 eV on Fe)", "program": "dft", "known_error": "Its classing of a given order agreed with a second analysis for all 137 antiferromagnets in our tests, so it is as sure as the calculated order and structure."}, "notes": ["The values leave out spin–orbit coupling.", "The remaining notes are on the crystal's structure and ground state.", "r²SCAN+U can choose the wrong magnetic order, or give one to a crystal that really has none."], "caution": "The crystal's structure or ground state is in some doubt; see the notes after the results.", "structure": {"cell": {"a": 6.522, "b": 6.863, "c": 6.331}, "sites": [["Fe", "2a", 0, 0, 0], ["In", "4l", 0, 0.5, 0.2462], ["Te", "2d", 0, 0, 0.5], ["O", "4g", 0.2806, 0, 0], ["O", "4h", 0.2909, 0, 0.5], ["O", "8n", 0, 0.1815, 0.2627]], "relaxed_in": "r²SCAN+U (U = 2.5 eV on Fe)", "starting_structure": "a calculated one from the Alexandria database"}, "values": {"is_altermagnet": false, "largest_spin_moment_within_a_sphere_μB": 3.39}, "ground_state": {"method": "r²SCAN+U", "program": "dft", "energy_above_hull_meV_per_atom": 124, "magnetic_order": "antiferromagnetic"}, "notes_on_the_results": {"notes": ["In the calculated order, spins are parallel out to 4.73 Å, and opposed in all of the Fe–Fe pairs at 6.33 Å and in none at 6.52 Å. The real crystal's pattern can be another.", "It isn't an altermagnet, since a translation takes one spin's atoms to the other's, which makes the two spins' bands the same at every k-point. None of the orders that were searched is one.", "The remaining notes are on the crystal's structure and ground state.", "The ground state's Fermi level lies about 1.1 eV below a gap of about 0.9 eV, with 2 holes between them for every 24 atoms.", "The crystal comes out as a metal with its U, which suits insulators: a U favours moments, and an order of charges or orbitals that would open a gap can be missed."]}}